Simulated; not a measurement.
{"formula": "CoPt2", "space_group": "I4/mmm", "property": "surface energy and work function", "of": {"face": "(1 0 3)", "termination": "CoPt2, with CoPt2 at 2.21 Å beneath it as cut"}, "method": {"name": "r²SCAN on a slab", "program": "dft", "known_error": "In our r²SCAN tests on four faces of Fe and Ni, work functions were 0.25 to 1.0 eV too low, and Fe's mean surface energy matched measurement; other magnets' are untested."}, "notes": ["The slab was started in the crystal's magnetic order, and no other was tried at the face.", "The surface stress is rough: in our test on one face of a metal, it went from 0.8 to 1.9 N/m with the mesh and the thickness.", "The moments are sizes, for each element's outermost atoms, however deep those lie. Each is within a sphere whose radius is about 0.4 of its atom's shortest bond, so a change in that bond at the face changes the value by that alone.", "The slab is bare and stoichiometric. A learned potential (PET-OMat) chose its cut and starting positions, from which r²SCAN relaxed it. A reconstruction may have been missed, and no other thickness was tried.", "The values leave out spin–orbit coupling.", "The remaining notes are on the crystal's structure and ground state.", "r²SCAN can give a metal moments that are too large, or that the real one lacks, and can choose the wrong order."], "values": {"surface_energy_J_per_m2": 1.81, "work_function_eV": 5.21, "tensile_surface_stress_averaged_over_directions_N_per_m": 3.0, "outer_atoms_move_out_from_slab_middle_A": {"Pt": 0.0, "Co": -0.05}, "moment_within_spheres_of_topmost_atoms_μB": {"Pt": 0.25, "Co": 2.29}, "their_moment_within_spheres_in_the_crystal_μB": {"Pt": 0.31, "Co": 2.26}}, "structure": {"cell": {"a": 2.712, "c": 11.438}, "sites": [["Co", "2a", 0, 0, 0], ["Pt", "4e", 0, 0, 0.3426]], "relaxed_in": "r²SCAN", "starting_structure": "a calculated one from the Alexandria database", "slab": {"atoms": 15, "thickness_A": 11.1, "surface_cell": {"a": 2.71, "b": 7.15, "gamma": 100.9}}}, "ground_state": {"method": "r²SCAN", "program": "dft", "energy_above_hull_meV_per_atom": 0, "magnetic_order": "ferromagnetic"}, "notes_on_the_results": {"notes": ["The cut breaks 21.0 Co–Pt (2.63 Å), 21.0 Pt–Pt (2.71 to 2.86 Å) and 5.3 Co–Co (2.71 Å) bonds per nm², for the two new faces together."]}, "run_times": {"this_property": ["The learned potential PET-OMat, first guess at the structure, which DFT may not use (3 atoms): 8 s on 4 vCPUs (AMD EPYC).", "The learned potential PET-OMat, screening and relaxations of candidate slabs, 3 runs (at most 96 atoms): from 19 s (1 face) to 2.2 min (13 faces) on 16 vCPUs (AMD EPYC), summing to 3.1 min.", "r²SCAN relaxation in a fixed cell, 4 runs (spin-polarised, cell with vacuum): from 14 s (9 atoms, 196 k-points, 5 steps) to 2.8 min (24 atoms, 56 k-points, 8 steps) on 16 vCPUs (AMD EPYC), summing to 5.7 min.", "r²SCAN single point, 4 runs (spin-polarised): from 41 s (6 atoms, 2,500 k-points) to 1.7 min (24 atoms, 100 k-points, cell with vacuum) on 16 vCPUs (AMD EPYC), summing to 5.3 min.", "r²SCAN single point, 4 runs (spin-polarised): from 48 s (9 atoms, 400 k-points, cell with vacuum) to 2.0 min (3 atoms, 4,800 k-points) on 4 vCPUs (AMD EPYC), summing to 5.7 min.", "Together these used 4.2 vCPU-hours.", "These runs were for 4 cuts of its faces together."]}}